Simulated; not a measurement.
{"formula": "La3Ni7Cu2", "space_group": "R-3m", "property": "Bader charges", "method": {"name": "r²SCAN, with Bader's analysis of the density", "program": "our DFT code", "known_error": "In our tests on over 100 crystals, our DFT code's and VASP's mean charges of an element differed by 0.01 e in the median, and by about 0.3 e at most, in perchlorates, where our DFT code's match a calculation with all the electrons."}, "notes": ["Sites are numbered by element in the order of the structure's list, and are given only where an element's atoms differ by 0.05 e or more.", "A Bader charge is not an oxidation state: in a salt it's usually smaller, and in an alloy it also counts how the atoms share the space.", "Our own script averages the atoms' charges, and gives any maximum of the density on a bond between two like atoms of a non-metal or metalloid to those atoms.", "Electrons between the atoms, as in an electride, count as an atom's unless the density has a maximum there."], "structure": {"cell": {"a": 5.076, "c": 24.708}, "sites": [["La", "3a", 0, 0, 0], ["La", "6c", 0, 0, 0.1381], ["Ni", "3b", 0, 0, 0.5], ["Ni", "18h", 0.1655, 0.8345, 0.4145], ["Cu", "6c", 0, 0, 0.3328]], "relaxed_in": "r²SCAN", "starting_structure": "a calculated one from the Alexandria database"}, "values": {"mean_charges_e": {"La": 1.24, "Ni": -0.47, "Cu": -0.23}, "charges_of_unlike_sites_e": {"La1": 1.42, "La2": 1.16, "Ni1": -0.52, "Ni2": -0.46}, "mean_basin_volumes_Å3": {"La": 19.6, "Ni": 14.1, "Cu": 13.1}}, "ground_state": {"method": "r²SCAN", "program": "our DFT code", "energy_above_hull_meV_per_atom": 2, "magnetic_order": "none"}, "run_times": {"this_property": ["Our DFT code, r²SCAN single point with Bader charges (12 atoms, 500 k-points): 46 s on 4 vCPUs (AMD EPYC)."]}}